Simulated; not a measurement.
{"formula": "Ba2TmNbO6", "space_group": "Fm-3m", "property": "point defect", "of": {"defect": "Zr on Tm's site"}, "method": {"name": "DD-RSH-CAM supercell at one k-point, with the atoms held where r²SCAN left them after a search in PBEsol, and corrected for its size", "program": "VASP 6.6.1, with our DFT code for the band gap and the permittivities, and pydefect 0.10.1 for the correction", "known_error": "Seventeen donors' levels were 0.19 eV from measured ones on average, but the six deeper than 0.1 eV were 0.4 off and the worst 1.7."}, "notes": ["Charges from +1 to −1 were calculated, in a supercell of 60 atoms whose images lie 10.3 Å apart. There, at one mean-value k-point, away from Γ, VASP relaxed nine defect structures with PBEsol, and then, with r²SCAN, the best at each charge that the defect held. A relaxation stops, often at its first step in the second functional, once it is predicted to gain under 4 meV more in the first or 8 meV in the second, and that gain is counted. One that runs out of steps may have up to 50 meV left. The size correction (after Kumagai and Oba) uses a static permittivity of 45.", "Only the nearest neighbours are listed, so longer bonds may be left out.", "The remaining notes are on the crystal's structure and ground state.", "Tm is calculated as trivalent, with its 4f electrons held in the core, so their moment and levels are left out. Its PAW file is pslibrary's, regenerated with an added f projector that was set by agreement with VASP.", "Tm's empty 4f level may really lie below the conduction band, and narrow the gap.", "The gap in r²SCAN is usually too narrow, unless a real 4f level lies inside it."], "caution": "Some of these results are doubtful; see the notes after them.", "structure": {"cell": {"a": 8.396}, "sites": [["Ba", "8c", 0.25, 0.25, 0.25], ["Tm", "4a", 0, 0, 0], ["Nb", "4b", 0.5, 0.5, 0.5], ["O", "24e", 0.2622, 0, 0]], "relaxed_in": "r²SCAN", "starting_structure": "a calculated one from the Materials Project"}, "values": {"host_band_gap_eV": 5.62, "stable_charges": null, "transition_levels": [{"charges": "+1/0", "above_valence_band_eV": null, "below_conduction_band_eV": null}]}, "ground_state": {"method": "r²SCAN", "program": "our DFT code", "energy_above_hull_meV_per_atom": 0, "magnetic_order_without_4f_moments": "none"}, "notes_on_the_results": {"notes": ["VASP then ran DD-RSH-CAM on two of the defect's structures and on the perfect cell, with the atoms held. Those are the states that were stable in r²SCAN or might become so, with any other spin that lay lowest in PBEsol but that neither of the two could hold, and the hybrid hasn't tested any other charge. The valence-band top is the perfect cell's highest level, moved by r²SCAN's step from its k-point to the true top, and the gap of 5.6 eV is DD-RSH-CAM's by our DFT code. The 4f electrons of Tm are held in the core, so any band edge, level or trapping that they would bring is left out. DD-RSH-CAM's share of exact exchange falls from 100% at short range to 22% at long range, which is the inverse of the crystal's electronic permittivity, and is half way between at 0.3 Å. Where a band edge is made of d levels whose shell isn't full, DD-RSH-CAM's gap can be far too wide: by 1 to 3 eV in the monoxides from MnO to NiO (Liu et al., 2020, J. Phys.: Condens. Matter 32, 015502). In our tests it is 0.7 eV too wide in TiO₂, whose shell is empty, and in LiCoO₂, whose cobalt has no moment, it is 6.5 eV where HSE06 gives 4.2.", "The study in r²SCAN has these doubts. An electron traps itself beside it by 0.29 eV, and in the perfect crystal by 0.18 eV, so the defect hardly binds it, and the energy and levels at a charge of 0 aren't counted. The hybrid ran only on its structures, so a level beside a charge of 0 isn't settled here either.", "As the Fermi level rises through the gap, the defect's charge seems to go from +1 to 0. (+1/0) isn't settled, and came out 4.96 eV above the valence-band top and 0.66 eV below the conduction-band bottom. No negative state was found to be stable in the gap (but no starting structure put a second electron into the first one's distortion).", "Counting from the valence-band top, the study from r²SCAN's energies, in HSE06's gap of 4.5 eV, has (+1/0) at 4.20 eV. That puts (+1/0) 0.30 eV below HSE06's conduction-band bottom. That study's energy at a charge of 0 isn't plain r²SCAN's, whose self-interaction tends to spread a carrier. The trapped electron's energy is taken from its orbital, as calculated in the same structure without that carrier. Not all of that study's levels are settled.", "At a charge of +1, it has 6 O at 2.11 Å, where Tm had 6 O at 2.20 Å. At a charge of 0, with one unpaired electron and 82% of the atoms' spin on one Nb, it has 6 O at 2.05 to 2.12 Å, where Tm had 6 O at 2.20 Å.", "At a charge of 0, DD-RSH-CAM leaves a force of 0.9 eV/Å, net of any in the perfect cell, on an atom, so that state might gain up to some tenths of an eV by relaxing.", "Where Zr has a partly filled d or f shell, its levels are less sure, since its structures and spins come from semilocal functionals, and a hybrid too can misplace such a shell. At a charge of −1 the extra electrons spread widely from each of the search's usual starting structures that settled in PBEsol, whose conduction band lies too low. So three distorted starting structures were relaxed again at a k-point where that band lies 0.10 eV higher. None gave a settled structure with those electrons localised in the gap. A DX centre isn't ruled out.", "Another form of this crystal is 1 meV per atom lower, so this one may be unstable to a distortion that this supercell can't hold."]}, "run_times": {"this_property": ["Our DFT code, r²SCAN DFPT permittivity and Born charges with their ground state (10 atoms, 4×4×4 k-mesh, 4×4×4 k-mesh for the field's response in a reduced basis, 8×8×8 k-mesh for the sum of the electric susceptibility): 90 s on 4 vCPUs (AMD EPYC).", "Our DFT code, RPA@r²SCAN dielectric matrix at one q-point with its ground state (10 atoms, 4 k-points, 1,328 empty bands, 150 eV screening cutoff): 17 s on 16 vCPUs (Intel Xeon).", "Our DFT code, DD-RSH-CAM single point (10 atoms, 4×4×4 k-mesh): 15 s on 16 vCPUs (AMD EPYC).", "Our DFT code, r²SCAN single point (10 atoms, 4×4×4 k-mesh): 6 s on 4 vCPUs (AMD EPYC).", "Our DFT code, HSE06 single point (10 atoms, 4×4×4 k-mesh): 11 s on 16 vCPUs (AMD EPYC).", "Our DFT code, r²SCAN single point with band energies (10 atoms, 5×5×5 k-mesh, bands at 4 k-points): 5 s on 4 vCPUs (AMD EPYC).", "Our DFT code, r²SCAN DFPT Γ-point phonons, permittivity and Born charges with their ground state (10 atoms, 4×4×4 k-mesh, 4×4×4 k-mesh for the field's response in a reduced basis, 8×8×8 k-mesh for the sum of the electric susceptibility): 3.4 min on 4 vCPUs (AMD EPYC).", "pydefect, finite-size charge corrections, 12 runs: 2 to 3 s each on 4 vCPUs (AMD EPYC), summing to 31 s.", "Its runs, timed or not, include those on the perfect crystal, and the semilocal search for the defect's structures."]}}